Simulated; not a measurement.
{"formula": "Ba2NiTe4O10Cl2", "space_group": "P-1", "property": "Bader charges", "method": {"name": "r²SCAN+U (U = 2.4 eV on Ni), with Bader's analysis of the density", "program": "our DFT code", "known_error": "In our tests on over 100 crystals, our DFT code's and VASP's mean charges of an element differed by 0.01 e in the median, and by about 0.3 e at most, in perchlorates, where our DFT code's match a calculation with all the electrons."}, "notes": ["A Bader charge is not an oxidation state: in a salt it's usually smaller, and in an alloy it also counts how the atoms share the space.", "Our own script averages the atoms' charges, and gives any maximum of the density on a bond between two like atoms of a non-metal or metalloid to those atoms.", "The values leave out spin–orbit coupling.", "The remaining notes are on the crystal's structure and ground state.", "In our tests on oxides of divalent Mn or Ni, the gap in r²SCAN with a U was mostly too narrow, by up to 1.8 eV.", "r²SCAN+U can choose the wrong magnetic order, or give one to a crystal that really has none."], "values": {"mean_charges_e": {"Ba": 1.67, "Ni": 1.28, "Te": 2.34, "Cl": -0.74, "O": -1.25}, "mean_basin_volumes_Å3": {"Ba": 24.5, "Ni": 9.2, "Te": 20.2, "Cl": 30.9, "O": 15.2}}, "structure": {"cell": {"a": 5.531, "b": 7.846, "c": 8.992, "alpha": 92.51, "beta": 101.71, "gamma": 111.06}, "sites": [["Ba", "2i", 0.2875, 0.1661, 0.3883], ["Ni", "1a", 0, 0, 0], ["Te", "2i", 0.0478, 0.6267, 0.362], ["Te", "2i", 0.4725, 0.8129, 0.1024], ["Cl", "2i", 0.1449, 0.3323, 0.0897], ["O", "2i", 0.1352, 0.8373, 0.4951], ["O", "2i", 0.1621, 0.0725, 0.8154], ["O", "2i", 0.2363, 0.5104, 0.4963], ["O", "2i", 0.3759, 0.0221, 0.1144], ["O", "2i", 0.4032, 0.7569, 0.3037]], "relaxed_in": "r²SCAN+U (U = 2.4 eV on Ni)", "starting_structure": "a calculated one from the Open Quantum Materials Database"}, "ground_state": {"method": "r²SCAN+U", "program": "our DFT code", "energy_above_hull_meV_per_atom": 0, "magnetic_order": "antiferromagnetic"}, "run_times": {"this_property": ["Our DFT code, r²SCAN+U single point with Bader charges (38 atoms, 60 k-points, spin-polarised): 2.3 min on 16 vCPUs (AMD EPYC)."]}}